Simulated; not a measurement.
{"property": "adsorption energy", "adsorbate": "EtI", "adsorbate_name": "iodoethane", "adsorbate_formula": "C2H5I", "surface": "bare θ-TaN(0001), ending in Ta", "series": ["Adsorption of ethyl compounds, EtX, on bare θ-TaN(0001), ending in Ta, changing the head group X"], "definition": "The energy of the slab with one adsorbate, less those of the relaxed clean slab and the free adsorbate, so that a negative one means binding. It has no zero-point, thermal or spin–orbit term.", "method": "Plane-wave PAW DFT, with a dipole correction and Gaussian smearing of 0.2 eV, extrapolated to none. r²SCAN+rVV10 relaxed the slabs at a cutoff of 570 eV with a shifted 2×2 mesh, and their energies are single points with a shifted 3×3 mesh. rev-vdW-DF2 and vdW-DF2 each relaxed the lowest structure and its references again, with no search of its own (so a looser form may be lower in it) and with the slab scaled to its own lattice, at 510 eV (570 for vdW-DF2). The free adsorbate is in a box, at Γ with 0.01 eV of smearing. The DFT code's cutoffs are the middle of a smooth edge, and its single points have its search for lower electronic states. The slab's runs have no spin.", "slab": "The slab was cut from the bulk crystal, with 7 atomic layers, and Ta outermost on both sides. The lowest 3 are held at the bulk's places. Its cell has 48 Ta and 36 N, and one adsorbate on one side, which is 1.12 per nm².", "search": "The learned potential PET-MAD with D3 and another learned potential proposed poses from 240 starts and 48 further moves. DFT took a few steps in 12 trials, and went on to relax 6. The search was for the whole molecule, and didn't look for its reactions, whose products may lie much lower. Starts were put in contact, so a barrier may lie between the gas and a structure here.", "known_errors": "Against 5 measured energies of small molecules on RuO₂, IrO₂ and TiN, r²SCAN+rVV10 failed our check. It missed them by 0.47 eV on average (41% of their mean), mostly binding too strongly. The other methods' errors in the energies were 31% in rev-vdW-DF2, 17% in vdW-DF2 and 36% in RPBE. None of those adsorbates had I. Against the RPA on its own structures, on Cu, Ru, Mo and TiN, r²SCAN+rVV10 bound molecules more strongly by 0.42 eV on average (44%, in 38 cases), and atoms and radicals by 0.45 eV (12%, in 17). rev-vdW-DF2 did so by 21% and 13%. In 70 random cases, two searches that were at least as thorough as this one differed by over 0.05 eV in five (by up to 1.2 eV, or about 50%), and in a sixth only one of them found a minimum with the molecule whole. So a lower structure is missed in a few per cent or more. In 25 cases, 1.3 to 2 times the area moved the energy by 0.02 eV on average (1%), and 0.19 at most. On ten metallic faces two more held layers moved CO's and O's energies by 0.06 eV on average (2%), and by 0.13 at most.", "notes": ["θ-TaN has the structure of WC, and isn't the usual hexagonal phase, ε. Barrier films are mostly cubic or amorphous.", "The energies here count from a higher, metastable form."], "adsorption_energy_eV": {"r²SCAN+rVV10": -2.01, "rev-vdW-DF2": -1.74, "vdW-DF2": -1.13}, "agreement": "The 3 functionals agree on the sign. They span 0.88 eV, or 44% of r²SCAN+rVV10's value.", "lower_product_from_another_start": {"about": "So in r²SCAN+rVV10 the whole adsorbate is at best metastable. The barrier to this wasn't calculated and may be high, and other products may lie lower.", "binding": "It is split into C2H4 (bonded to the surface's Ta), I (bonded to the surface's Ta) and H (bonded to the surface's Ta). Within the adsorbate 1 C–H and 1 I–C bonds opened.", "energy_from_the_same_zero_eV": {"r²SCAN+rVV10": -6.19, "rev-vdW-DF2": -5.42, "vdW-DF2": -4.06}}, "log10_of_the_desorption_rate_per_s": {"about": "Only an estimate, which takes the binding energy for the barrier. Its prefactor of 1e16 per second is assumed, and could be off by two or three powers of ten. Each 0.1 eV of error in the energy is about another, and r²SCAN+rVV10 mostly binds too strongly, so the true rate is probably higher, and may lie outside the range. A reaction may come first.", "150 °C": {"r²SCAN+rVV10": -8, "range_over_the_functionals": [-8, 3]}, "300 °C": {"r²SCAN+rVV10": -2, "range_over_the_functionals": [-2, 6]}}, "in_r²SCAN+rVV10": {"geometry": {"about": "A bond here is a distance within 0.4 Å of the sum of two covalent radii, or 0.3 Å with H.", "binding": "Its I is bonded to 3 Ta of the surface, in a hollow with no atom of the next layer beneath it.", "bonds_to_the_surface": {"adsorbate I (which had bonds to 1 C) to surface Ta (which had 3 N among its neighbours)": {"ang": [2.79, 2.81, 3.29], "bond_index_ICOBI": [0.49, 0.47, 0.14]}}, "height_of_its_lowest_I_over_the_outermost_Ta_ang": 2.37, "its_most_changed_bonds_free_and_adsorbed_ang": {"I–C": [[2.167, 2.315]], "C–C": [[1.508, 1.498]], "C–H": [[1.086, 1.095], [1.089, 1.095], [1.089, 1.092], [1.086, 1.089]]}, "largest_move_in_the_slab_but_for_H_ang": {"Ta": 0.05}, "shortest_distance_to_its_periodic_images_ang": 7.18}, "parts_of_the_energy_eV": {"straining_the_slab": 0.05, "straining_the_adsorbate": 0.11, "joining_the_two_in_those_shapes": -2.17}, "rVV10's_term_within_the_whole_eV": -0.45, "bader_charges_e": {"net_on_the_adsorbate's_atoms": -0.28, "at_its_closest_bonds_before_and_after": {"adsorbate I (which had bonds to 1 C)": [-0.04, -0.22], "surface Ta (which had 3 N among its neighbours)": [0.79, 0.88]}}, "dipole_of_the_free_adsorbate_debye": 2.11, "work_function_clean_and_covered_eV": [5.23, 4.1], "d_band_centre_of_the_clean_site_from_the_fermi_level_eV": {"Ta": 1.42}, "other_relaxed_structures": [{"binding": "Its I is bonded to 3 Ta of the surface; 1 of its C is bonded to 1 Ta of the surface.", "closest_bonds": ["adsorbate I (which had bonds to 1 C) to surface Ta (which had 3 N among its neighbours), 2.82 Å", "adsorbate I (which had bonds to 1 C) to surface Ta (which had 3 N among its neighbours), 2.82 Å"], "energy_from_the_same_zero_eV": -1.85}], "structure": {"about": "In Å, from the slab's nearest atom, with z along the outward normal.", "cell_ang": [[10.15, 0.0, 0.0], [-5.075, 8.79, 0.0], [0.0, 0.0, 30.0]], "adsorbate": ["C 0.09 -1.58 3.96", "C 0.25 -0.18 3.45", "I 2.29 -0.02 2.37", "H -0.89 -1.69 4.44", "H 0.85 -1.84 4.69", "H 0.13 -2.30 3.14", "H 0.36 0.60 4.21", "H -0.50 0.13 2.71"], "nearest_atoms_of_the_slab": ["Ta 0.00 0.00 0.00", "Ta 2.54 -1.50 0.01", "Ta 2.54 1.49 0.01", "Ta -0.01 -2.96 -0.01", "Ta -2.52 1.46 0.00", "Ta 5.13 0.00 -0.01", "Ta -2.52 -1.47 0.00", "Ta -0.01 2.95 -0.01", "N 3.39 0.00 -1.45", "N 0.85 -1.47 -1.46"]}}, "as_the_other_functionals_relaxed_it": {"rev-vdW-DF2": {"lattice_longer_by_percent": 0.3, "bond_from_its_I_to_Ta_ang": 2.81}, "vdW-DF2": {"lattice_longer_by_percent": 2.7, "binding": "Its I is bonded to 2 Ta of the surface.", "bond_from_its_I_to_Ta_ang": 2.92}}, "orbital_levels_from_the_vacuum_eV": {"about": "An empty level within 1.2 eV of the vacuum is left out.", "r²SCAN+rVV10": {"free_adsorbate": {"highest_filled": -6.31, "lowest_empty": -1.49}}}, "runs_below": "They are those on the slab with its adsorbate, and any that ran out of memory. The references' had like inputs, and are left out with their warnings. The first steps were stopped after six on purpose, which the DFT code can call a failure.", "run_times": ["relaxations with a learned potential, and not DFT (92 atoms): 28 s on one shared H100.", "search for poses with the learned potential PET-MAD-S 1.6.0 and D3 (92 atoms): 1,168 s on 16 vCPUs (AMD EPYC).", "r²SCAN+rVV10 first steps from several poses in the DFT code, 4 runs (92 atoms): 526 to 1,714 s each on 8 vCPUs (AMD EPYC, Intel Xeon).", "r²SCAN+rVV10 relaxation, 5 runs (92 atoms): 248 to 735 s each on 8 vCPUs (AMD EPYC, Intel Xeon).", "run in the DFT code that needed more memory, 2 runs: 762 to 958 s each on 8 vCPUs (AMD EPYC).", "r²SCAN+rVV10 single point (92 atoms): 720 s on 16 vCPUs (Intel Xeon).", "r²SCAN+rVV10 single point, 2 runs (92 atoms): 815 to 824 s each on 8 vCPUs (AMD EPYC).", "rev-vdW-DF2 relaxation, 2 runs (92 atoms): 203 to 280 s each on 8 vCPUs (AMD EPYC).", "rev-vdW-DF2 single point, 2 runs (92 atoms): 158 to 187 s each on 8 vCPUs (AMD EPYC, Intel Xeon).", "vdW-DF2 relaxation, 2 runs (92 atoms): 266 to 755 s each on 8 vCPUs (AMD EPYC).", "vdW-DF2 single point, 2 runs (92 atoms): 198 to 223 s each on 8 vCPUs (AMD EPYC)."]}